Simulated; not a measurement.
{"formula": "ScAu6Zn8", "space_group": "R-3", "property": "Mössbauer parameters", "of": {"nucleus": "197Au"}, "method": {"name": "r²SCAN", "program": "dft", "known_error": "Those of linear gold(I) were 11 to 38% too small, and those of square-planar gold(III) up to 1.9 mm/s off, most of all where the measured one is near zero."}, "notes": ["Spin–orbit coupling is left out, which can move the gradients at and beside Au. In our tests it moved some heavy elements' by next to nothing, and Bi's in Bi₂Se₃ by over half.", "The line was fitted to shifts from −1.47 to +2.45 mm/s, so one outside that range may be further off."], "structure": {"cell": {"a": 7.587, "c": 15.97}, "sites": [["Sc", "3a", 0, 0, 0], ["Au", "18f", 0.0017, 0.3448, 0.0553], ["Zn", "6c", 0, 0, 0.3332], ["Zn", "18f", 0.0004, 0.3222, 0.8811]], "relaxed_in": "r²SCAN", "starting_structure": "a calculated one from the Alexandria database"}, "values": {"sites": {"Au": {"isomer_shift_mm_per_s": null, "quadrupole_splitting_mm_per_s": -1.55, "Vzz_1e21_V_per_m2": -14.1, "asymmetry": 0.48, "Vzz_axis": "at 27° to its shortest bond (to Zn)"}}}, "ground_state": {"method": "r²SCAN", "program": "dft", "energy_above_hull_meV_per_atom": 55, "magnetic_order": "none"}, "notes_on_the_results": {"notes": ["The parameters are for atoms at rest. Velocities are for the γ ray of 77.3 keV. The splitting has the sign of eQVzz, for the ground level's tabulated quadrupole moment Q of +547 mb (Stone, IAEA, INDC(NDS)-0833, 2021).", "At Au the isomer shift comes out as +4.09 mm/s.", "By Löwdin's projections in the DFT code, Au's d orbitals hold 9.74 electrons, and dxy + dx²−y² − (dxz + dyz)/2 − dz² is 0.00, with z along the axis of Vzz. These counts move charge from anions to cations, so they compare only between sites with like neighbours, and to about 0.03 electron. A positive imbalance makes Vzz more positive, but uneven p orbitals, which aren't counted, often outweigh it.", "The isomer shift is against a source in Pt, from the density at the nucleus by a straight line that is fitted to the measured shifts of 12 sites. It misses those by nearly a fifth of their range, so the shift isn't given as a value."]}, "run_times": {"this_property": ["r²SCAN single point with electric field gradients (15 atoms, 9×9×9 k-mesh): 73 s on 4 vCPUs (Intel Xeon).", "r²SCAN single point with electric field gradients on a coarser k-mesh as a check (15 atoms, 7×7×7 k-mesh): 42 s on 4 vCPUs (Intel Xeon).", "r²SCAN single point (15 atoms, 7×7×7 k-mesh): 21 s on 16 vCPUs (Intel Xeon).", "Together these used 13 vCPU-minutes."]}}